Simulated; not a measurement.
{"formula": "Sr3CaNi", "space_group": "Pm-3m", "property": "relaxed structure and formation energy", "method": {"name": "r²SCAN", "program": "dft", "known_error": "On alloys and other crystals with few anions or none in our tests, it missed measured formation enthalpies by 0.05 eV per atom and volumes by 1.5% on average. Its competing phases and elements may have used any of our builds. Put on one zero, their energies agreed within 0.13 meV per atom in nine of ten, but about one magnetic run in fifty ended in another state."}, "notes": ["A learned potential took the relaxation's first steps, and DFT finished it. No distortion of lower symmetry was looked for, except any that an order of spins or orbitals brings, so the crystal may be unstable against one.", "The hull is built from a list of measured and predicted phases of these elements, in the same method. Most of those were relaxed by a learned potential and then loosely by DFT, which in a few left the potential's cell as it was.", "In our tests the cohesive energies of 22 transition metals missed by 0.4 eV per atom on average, and a compound carries its elements' errors in proportion.", "The states at the Fermi level are averaged over about 0.1 eV.", "Our list of phases has no other structure of this formula, so none was compared."], "values": {"formation_energy_eV_per_atom": 0.055, "energy_above_hull_meV_per_atom": 100, "cohesive_energy_eV_per_atom": 2.37, "band_gap_eV": 0.0, "states_at_fermi_level_per_eV_per_atom": 0.65, "unenhanced_sommerfeld_coefficient_mJ_per_K2_per_mol_of_atoms": 1.52, "density_g_per_cm3": 2.87, "volume_Å3_per_atom": 41.78, "magnetic_order": "none", "dimensions_of_bonding": 3, "is_polar": false, "nearest_neighbours_Å": {"Sr–Ni": 2.97, "Sr–Ca": 4.2}, "neighbours": {"Sr": "2 Ni at 2.97 Å (180° apart), 8 Sr at 4.20 Å and 4 Ca at 4.20 Å", "Ca": "12 Sr at 4.20 Å [cuboctahedron]", "Ni": "6 Sr at 2.97 Å [octahedron]"}, "lowest_mixture_of_other_formulas": [{"formula": "Sr", "share_of_atoms": 0.6}, {"formula": "CaNi", "space_group": "R-3m", "share_of_atoms": 0.4, "formation_energy_eV_per_atom": -0.114, "structure_is_from": "Alexandria"}], "energy_above_that_mixture_meV_per_atom": 100}, "structure": {"cell": {"a": 5.933}, "sites": [["Sr", "3c", 0, 0.5, 0.5], ["Ca", "1a", 0, 0, 0], ["Ni", "1b", 0.5, 0.5, 0.5]], "relaxed_in": "r²SCAN", "before_relaxation": {"source": "a calculated one from the Alexandria database", "space_group": "Pm-3m", "cell": {"a": 5.927}, "sites": [["Sr", "3c", 0, 0.5, 0.5], ["Ca", "1a", 0, 0, 0], ["Ni", "1b", 0.5, 0.5, 0.5]]}}, "notes_on_the_results": {"notes": ["The formation energy is relative to fcc Sr (ferromagnetic in r²SCAN, unlike the real metal; the moments lower that metal by about 8 meV per Sr atom), fcc Ca and ferromagnetic fcc Ni.", "No lower state came from starting with parallel or opposed spins. The first, coarse run had moments, which died in the relaxation."]}, "run_times": {"relaxation_and_ground_state": ["The learned potential PET-OMat, first guess at the structure, which DFT may not use (5 atoms): 7 s on 4 vCPUs (Intel Xeon).", "r²SCAN single point, 7 runs: from 7 s (5 atoms, 256 k-points, light settings) to 49 s (10 atoms, 128 k-points, spin-polarised, light settings) on 4 vCPUs (Intel Xeon), summing to 2.3 min.", "r²SCAN relaxation, 3 runs (5 atoms): from 22 s (500 k-points, 3 steps) to 36 s (256 k-points, spin-polarised, 4 steps) on 4 vCPUs (Intel Xeon), summing to 91 s.", "r²SCAN single point with band energies (5 atoms, 256 k-points, bands at 72 k-points): 16 s on 4 vCPUs (Intel Xeon).", "Together these used 17 vCPU-minutes."]}}